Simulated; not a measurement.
{"formula": "Mg3Au7", "space_group": "C2/m", "property": "Mössbauer parameters", "of": {"nucleus": "197Au"}, "method": {"name": "r²SCAN", "program": "dft", "known_error": "Those of linear gold(I) were 11 to 38% too small, and those of square-planar gold(III) up to 1.9 mm/s off, most of all where the measured one is near zero."}, "notes": ["Spin–orbit coupling is left out, which can move the gradients at and beside Au. In our tests it moved some heavy elements' by next to nothing, and Bi's in Bi₂Se₃ by over half."], "caution": "Some of these results are doubtful; see the notes after them.", "values": {"sites": {"Au1": {"isomer_shift_mm_per_s": null, "quadrupole_splitting_mm_per_s": -1.08, "Vzz_1e21_V_per_m2": -9.32, "asymmetry": 0.76, "Vzz_axis": "along b"}, "Au2": {"isomer_shift_mm_per_s": null, "quadrupole_splitting_mm_per_s": 0.85, "Vzz_1e21_V_per_m2": 8.01, "asymmetry": 0.07, "Vzz_axis": "at 58° to its shortest bond (to Mg)"}, "Au3": {"isomer_shift_mm_per_s": null, "quadrupole_splitting_mm_per_s": -1.1, "Vzz_1e21_V_per_m2": -9.84, "asymmetry": 0.58, "Vzz_axis": "at 26° to its shortest bond (to Au)"}, "Au4": {"isomer_shift_mm_per_s": null, "quadrupole_splitting_mm_per_s": -0.75, "Vzz_1e21_V_per_m2": -6.92, "asymmetry": 0.4, "Vzz_axis": "at 35° to its shortest bond (to Au)"}}}, "structure": {"cell": {"a": 14.84, "b": 4.189, "c": 5.753, "beta": 104.09}, "sites": [["Mg", "2a", 0, 0, 0], ["Mg", "4i", 0.1964, 0, 0.6237], ["Au", "2c", 0, 0, 0.5], ["Au", "4i", 0.2001, 0, 0.1263], ["Au", "4i", 0.3963, 0, 0.6866], ["Au", "4i", 0.4, 0, 0.1906]], "relaxed_in": "r²SCAN", "starting_structure": "a calculated one from the Alexandria database"}, "ground_state": {"method": "r²SCAN", "program": "dft", "energy_above_hull_meV_per_atom": 13, "magnetic_order": "none"}, "notes_on_the_results": {"notes": ["The parameters are for atoms at rest. Velocities are for the γ ray of 77.3 keV. The splitting has the sign of eQVzz, for the ground level's tabulated quadrupole moment Q of +547 mb (Stone, IAEA, INDC(NDS)-0833, 2021). A site's number counts its element's sites in the structure's order.", "At Au1 the isomer shift comes out as +1.58 mm/s.", "At Au2 the isomer shift comes out as +2.26 mm/s.", "At Au3 the isomer shift comes out as +1.76 mm/s.", "At Au4 the isomer shift comes out as +1.12 mm/s.", "At Au4, a coarser mesh of k-points changes the quadrupole splitting by 0.04 mm/s.", "By Löwdin's projections in the DFT code, Au1's d orbitals hold 9.80 electrons, and dxy + dx²−y² − (dxz + dyz)/2 − dz² is +0.02, with z along the axis of Vzz; Au2's d orbitals hold 9.81 electrons, and dxy + dx²−y² − (dxz + dyz)/2 − dz² is 0.00, with z along the axis of Vzz; Au3's d orbitals hold 9.79 electrons, and dxy + dx²−y² − (dxz + dyz)/2 − dz² is +0.02, with z along the axis of Vzz. These counts move charge from anions to cations, so they compare only between sites with like neighbours, and to about 0.03 electron. A positive imbalance makes Vzz more positive, but uneven p orbitals, which aren't counted, often outweigh it.", "The isomer shift is against a source in Pt, from the density at the nucleus by a straight line that is fitted to the measured shifts of 12 sites. It misses those by nearly a fifth of their range, so the shift isn't given as a value."]}, "run_times": {"this_property": ["r²SCAN single point with electric field gradients (10 atoms, 2,520 k-points): 1.9 min on 16 vCPUs (Intel Xeon).", "r²SCAN single point with electric field gradients on a coarser k-mesh as a check (10 atoms, 1,188 k-points): 61 s on 16 vCPUs (Intel Xeon).", "r²SCAN single point (10 atoms, 576 k-points): 21 s on 16 vCPUs (AMD EPYC).", "Together these used 51 vCPU-minutes."]}}